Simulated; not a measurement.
{"formula": "Fe4OF7", "space_group": "P2_1", "property": "orbital make-up of the electronic states", "method": {"name": "r²SCAN+U (U = 2.5 eV on Fe), with Löwdin's projections of the states", "program": "our DFT code", "known_error": "In our tests on eleven compounds of Cr to Ni, VASP's U, which acts on other orbitals than our DFT code's, gave the d states 1 to 9 points more of the valence edge, in one made the lowest empty state another band's, and moved the d states' centre up by up to 0.4 eV and the anion's p down by up to 0.6 in the five where those were compared, while another choice of orbitals often changes a share by 10 to 60% of itself."}, "notes": ["Our DFT code projects the states on free atoms' orbitals, made orthogonal by Löwdin's method, and our own script averages over energy, so counts and shares are approximate.", "A shell's centre is the mean energy of the middle 80% of its filled states, over all its element's atoms, and its marks are the means around their 10% and 90% points. Its count includes its share of the bonds, so a formally empty shell has one too.", "What a shell has below the lowest energy that is counted, as in the 2s bands of N, O and F, is left out, so its count can be short.", "Energies are from the valence-band top, and states are counted down to −12 eV. A shell may have gaps between its marks, so its centre is a mean and needn't be a level. Weight in a distant band can pull a mark far out, and the centre too.", "The U lowers the filled states of the shell that it acts on and raises the empty ones, so these figures depend on its size.", "The shares of the highest filled and the lowest empty state are means over any states that are degenerate with them. Those within 0.3 eV can differ, since a flatter band nearby can outweigh that state.", "The rest of the states lies in shells that aren't named, such as most elements' outer s, or in no orbital, as between the atoms. Most metals' empty p shells aren't projected on, so their neighbours' counts and shares take in part of that weight.", "The remaining notes are on the crystal's structure and ground state.", "In our tests on five chlorides and bromides, the gap in r²SCAN with a U was up to 1.5 eV too narrow. We have tested no fluoride, whose gap may be several eV too narrow.", "r²SCAN+U can choose the wrong magnetic order, or give one to a crystal that really has none."], "caution": "The crystal's structure or ground state is in some doubt; see the notes after the results.", "values": {"filled_shells": {"Fe 3d": {"electrons_per_atom": 6.0, "centre_eV": -4.17, "lower_mark_eV": -8.0, "upper_mark_eV": -0.7}, "O 2p": {"electrons_per_atom": 5.2, "centre_eV": -3.32, "lower_mark_eV": -6.3, "upper_mark_eV": -1.6}, "F 2p": {"electrons_per_atom": 5.7, "centre_eV": -5.69, "lower_mark_eV": -7.5, "upper_mark_eV": -3.7}}, "shares_within_0.3_eV_of_the_valence_band_top_percent": {"Fe 3d": 94, "F 2p": 3, "O 2p": 2, "the rest": 1}, "shares_within_0.3_eV_of_the_conduction_band_bottom_percent": {"Fe 3d": 88, "O 2p": 7, "F 2p": 3, "the rest": 2}, "shares_of_the_highest_filled_state_percent": {"Fe 3d": 96, "F 2p": 3, "O 2p": 1}, "shares_of_the_lowest_empty_state_percent": {"Fe 3d": 88, "O 2p": 6, "F 2p": 3, "the rest": 3}}, "structure": {"cell": {"a": 5.709, "b": 4.702, "c": 10.786, "beta": 99.1}, "sites": [["Fe", "2a", 0.016, 0, 0.2552], ["Fe", "2a", 0.243, 0.4733, 0.4901], ["Fe", "2a", 0.2463, 0.9895, 0.9936], ["Fe", "2a", 0.4806, 0.4653, 0.2546], ["O", "2a", 0.2409, 0.2925, 0.3171], ["F", "2a", 0.0304, 0.7932, 0.4282], ["F", "2a", 0.0371, 0.6678, 0.9304], ["F", "2a", 0.2348, 0.1844, 0.8157], ["F", "2a", 0.2711, 0.6955, 0.6735], ["F", "2a", 0.2839, 0.78, 0.1695], ["F", "2a", 0.4657, 0.1933, 0.5855], ["F", "2a", 0.468, 0.2911, 0.0804]], "relaxed_in": "r²SCAN+U (U = 2.5 eV on Fe)", "starting_structure": "a calculated one from the Alexandria database"}, "ground_state": {"method": "r²SCAN+U", "program": "our DFT code", "energy_above_hull_meV_per_atom": 35, "magnetic_order": "antiferromagnetic"}, "notes_on_the_results": {"notes": ["The remaining notes are on the crystal's structure and ground state.", "The electrons with a U may settle in several states, and this is the lowest that a search found in this cell."]}, "run_times": {"this_property": ["Our DFT code, r²SCAN+U single point with density of states (48 atoms, 90 k-points, 360-point k-mesh for the density of states, spin-polarised): 26 min on 16 vCPUs (Intel Xeon)."]}}